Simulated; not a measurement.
{"formula": "BaIr2", "space_group": "P6/mmm", "property": "Bader charges", "method": {"name": "r²SCAN, with Bader's analysis of the density", "program": "our DFT code", "known_error": "In our tests on over 100 crystals, our DFT code's and VASP's mean charges of an element differed by 0.01 e in the median, and by about 0.3 e at most, in perchlorates, where our DFT code's match a calculation with all the electrons."}, "notes": ["A Bader charge is not an oxidation state: in a salt it's usually smaller, and in an alloy it also counts how the atoms share the space.", "Our own script averages the atoms' charges, and gives any maximum of the density on a bond between two like atoms of a non-metal or metalloid to those atoms.", "Electrons between the atoms, as in an electride, count as an atom's unless the density has a maximum there.", "The values leave out spin–orbit coupling."], "caution": "The crystal's structure or ground state is in some doubt; see the notes after the results.", "values": {"mean_charges_e": {"Ba": 1.33, "Ir": -0.67}, "mean_basin_volumes_Å3": {"Ba": 25.9, "Ir": 25.9}}, "structure": {"cell": {"a": 4.232, "c": 5.011}, "sites": [["Ba", "1a", 0, 0, 0], ["Ir", "2d", "1/3", "2/3", 0.5]], "relaxed_in": "r²SCAN", "starting_structure": "a calculated one from the Alexandria database"}, "ground_state": {"method": "r²SCAN", "program": "our DFT code", "energy_above_hull_meV_per_atom": 198, "magnetic_order": "none", "kind_of_order_is_decided_in_this_method": false}, "notes_on_the_results": {"notes": ["The remaining notes are on the crystal's structure and ground state.", "The crystal lies 198 meV per atom above another structure of this formula, one built by analogy with a form of BaIrP, in space group P4_332.", "A rougher run with a net moment of 1 μB held in the primitive cell lay 5.4 meV per atom lower, so a state with moments probably lies lower.", "In its magnetic order, a distortion strains the crystal by up to 2.6% and shifts atoms by up to 0.08 Å, which is averaged out in the structure that is given."]}, "run_times": {"this_property": ["Our DFT code, r²SCAN single point with Bader charges (6 atoms, 1,664 k-points): 12 s on 16 vCPUs (AMD EPYC)."]}}